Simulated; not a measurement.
{"formula": "ScAl2", "space_group": "Fd-3m", "property": "cell", "units": {"volume": "Å³ per atom", "a": "Å"}, "notes": ["A calculated cell leaves out zero-point and thermal expansion, unless its method names them.", "The starting structure is a calculated one from the Materials Project, with 6 atoms in the primitive cell.", "A method without structure_from relaxed the crystal itself. Its time sums all of its runs on this crystal, with any search of magnetic orders. A method with structure_from starts from that ground state, whose runs its time leaves out, and so does one with relaxed_again_from, which then relaxes the crystal by its own method. Runs on elements and free atoms, which many crystals share, are mostly left out too. Machines differ, so like runs' times can differ severalfold. K-points are counted before symmetry."], "calculated": {"learned potentials": [{"method": "MACE-MPA-0 (a learned potential that was trained on PBE), at its own relaxed structure and not DFT's", "program": "UPET 0.3.1; MACE 0.3.16; ASE 3.30", "calculation": "a look by learned potentials", "values": {"volume": 18.29}, "vCPU_hours": 0.45, "longest_run": "The learned potentials MACE-MPA-0, PET-MAD, PET-OMat and PET-OMATPES, relaxation in each (12 atoms): 46 s on 4 vCPUs (AMD EPYC)", "time_is_shared_with": ["PET-MAD", "PET-OMATPES", "PET-OMat"]}, {"method": "PET-MAD (a learned potential that was trained on r²SCAN), at its own relaxed structure and not DFT's", "program": "UPET 0.3.1; MACE 0.3.16; ASE 3.30", "calculation": "a look by learned potentials", "values": {"volume": 17.81}, "vCPU_hours": 0.45, "longest_run": "The learned potentials MACE-MPA-0, PET-MAD, PET-OMat and PET-OMATPES, relaxation in each (12 atoms): 46 s on 4 vCPUs (AMD EPYC)", "time_is_shared_with": ["PET-OMATPES", "PET-OMat", "MACE-MPA-0"]}, {"method": "PET-OMat (a learned potential that was trained on PBE), at its own relaxed structure and not DFT's", "program": "UPET 0.3.1; MACE 0.3.16; ASE 3.30", "calculation": "a look by learned potentials", "values": {"volume": 18.2}, "vCPU_hours": 0.45, "longest_run": "The learned potentials MACE-MPA-0, PET-MAD, PET-OMat and PET-OMATPES, relaxation in each (12 atoms): 46 s on 4 vCPUs (AMD EPYC)", "time_is_shared_with": ["PET-MAD", "PET-OMATPES", "MACE-MPA-0"]}, {"method": "PET-OMATPES (a learned potential that was trained on r²SCAN), at its own relaxed structure and not DFT's", "program": "UPET 0.3.1; MACE 0.3.16; ASE 3.30", "calculation": "a look by learned potentials", "values": {"volume": 18.0}, "vCPU_hours": 0.45, "longest_run": "The learned potentials MACE-MPA-0, PET-MAD, PET-OMat and PET-OMATPES, relaxation in each (12 atoms): 46 s on 4 vCPUs (AMD EPYC)", "time_is_shared_with": ["PET-MAD", "PET-OMat", "MACE-MPA-0"]}], "the local density approximation": [{"method": "LDA", "program": "our DFT code", "values": {"volume": 17.24, "a": 7.452}, "vCPU_hours": 0.083, "longest_run": "Our DFT code, LDA single point (12 atoms, 216 k-points, spin-polarised, light settings): 10 s on 4 vCPUs (Intel Xeon)"}], "GGAs": [{"method": "AM05", "program": "VASP 6.6.1", "values": {"volume": 17.79, "a": 7.529}}, {"method": "BLYP", "program": "our DFT code", "values": {"volume": 18.65, "a": 7.649}, "vCPU_hours": 0.087, "longest_run": "Our DFT code, BLYP single point (12 atoms, 256 k-points, spin-polarised, light settings): 10 s on 4 vCPUs (Intel Xeon)"}, {"method": "PBE", "program": "VASP 6.6.1", "values": {"volume": 18.18, "a": 7.585}}, {"method": "PBE", "program": "our DFT code", "values": {"volume": 18.2, "a": 7.587}, "vCPU_hours": 0.081, "longest_run": "Our DFT code, PBE single point (12 atoms, 216 k-points, spin-polarised, light settings): 9 s on 4 vCPUs (AMD EPYC)"}, {"method": "PBEsol", "program": "our DFT code", "values": {"volume": 17.77, "a": 7.527}, "vCPU_hours": 0.083, "longest_run": "Our DFT code, PBEsol single point (12 atoms, 256 k-points, spin-polarised, light settings): 10 s on 4 vCPUs (Intel Xeon)"}, {"method": "PBEsol", "program": "VASP 6.6.1", "values": {"volume": 17.78, "a": 7.529}}, {"method": "revPBE", "program": "our DFT code", "values": {"volume": 18.53, "a": 7.633}, "vCPU_hours": 0.086, "longest_run": "Our DFT code, revPBE single point (12 atoms, 216 k-points, spin-polarised, light settings): 9 s on 4 vCPUs (AMD EPYC)"}, {"method": "RPBE", "program": "our DFT code", "values": {"volume": 18.64, "a": 7.648}, "vCPU_hours": 0.083, "longest_run": "Our DFT code, RPBE single point (12 atoms, 216 k-points, spin-polarised, light settings): 12 s on 4 vCPUs (Intel Xeon)"}], "GGAs with dispersion forces": [{"method": "BEEF-vdW", "program": "VASP 6.6.1", "values": {"volume": 18.04, "a": 7.566}}, {"method": "optB86b-vdW", "program": "VASP 6.6.1", "values": {"volume": 17.95, "a": 7.553}}, {"method": "optB88-vdW", "program": "VASP 6.6.1", "values": {"volume": 18.06, "a": 7.568}}, {"method": "PBE+D3", "program": "our DFT code", "values": {"volume": 17.49, "a": 7.488}, "vCPU_hours": 0.083, "longest_run": "Our DFT code, PBE+D3 single point (12 atoms, 256 k-points, spin-polarised, light settings): 8 s on 4 vCPUs (AMD EPYC)"}, {"method": "rev-vdW-DF2", "program": "VASP 6.6.1", "values": {"volume": 17.96, "a": 7.554}}, {"method": "revPBE+D3", "program": "our DFT code", "values": {"volume": 17.21, "a": 7.447}, "vCPU_hours": 0.086, "longest_run": "Our DFT code, revPBE+D3 single point (12 atoms, 216 k-points, spin-polarised, light settings): 9 s on 4 vCPUs (AMD EPYC)"}, {"method": "rVV10", "program": "VASP 6.6.1", "values": {"volume": 18.03, "a": 7.563}}, {"method": "vdW-DF-cx", "program": "VASP 6.6.1", "values": {"volume": 17.91, "a": 7.547}}, {"method": "vdW-DF2", "program": "VASP 6.6.1", "values": {"volume": 18.49, "a": 7.628}}, {"method": "vdW-DF3-opt2", "program": "VASP 6.6.1", "values": {"volume": 17.88, "a": 7.543}}], "meta-GGAs": [{"method": "LAK", "program": "VASP 6.6.1", "values": {"volume": 18.08, "a": 7.571}}, {"method": "MS2", "program": "VASP 6.6.1", "values": {"volume": 17.95, "a": 7.552}}, {"method": "revTPSS", "program": "VASP 6.6.1", "values": {"volume": 17.85, "a": 7.539}}, {"method": "r²SCAN", "program": "our DFT code", "values": {"volume": 17.98, "a": 7.556}, "vCPU_hours": 0.13, "longest_run": "Our DFT code, r²SCAN single point (12 atoms, 256 k-points, spin-polarised, light settings): 12 s on 4 vCPUs (AMD EPYC)"}, {"method": "r²SCAN", "program": "VASP 6.6.1", "values": {"volume": 17.95, "a": 7.552}}, {"method": "r²SCAN", "program": "ABINIT 10.8.3", "values": {"volume": 18.0, "a": 7.559}}, {"method": "r²SCAN+D3", "program": "our DFT code", "values": {"volume": 17.67, "a": 7.514}, "vCPU_hours": 0.11, "longest_run": "Our DFT code, r²SCAN+D3 single point (12 atoms, 256 k-points, spin-polarised, light settings): 10 s on 4 vCPUs (Intel Xeon)"}, {"method": "r²SCAN+D4", "program": "our DFT code", "values": {"volume": 17.81, "a": 7.533}, "vCPU_hours": 0.11, "longest_run": "Our DFT code, r²SCAN+D4 single point (12 atoms, 256 k-points, spin-polarised, light settings): 10 s on 4 vCPUs (Intel Xeon)"}, {"method": "r²SCAN+rVV10", "program": "our DFT code", "values": {"volume": 17.89, "a": 7.544}, "vCPU_hours": 0.16, "longest_run": "Our DFT code, r²SCAN+rVV10 single point (12 atoms, 256 k-points, spin-polarised, light settings): 12 s on 16 vCPUs (Intel Xeon)"}, {"method": "SCAN", "program": "VASP 6.6.1", "values": {"volume": 17.94, "a": 7.551}}], "hybrid functionals": [{"method": "B3LYP", "program": "our DFT code", "values": {"volume": 18.26, "a": 7.596}, "vCPU_hours": 0.28, "longest_run": "Our DFT code, B3LYP relaxation (6 atoms, 5×5×5 k-mesh, 4 steps): 33 s on 16 vCPUs (Intel Xeon)"}, {"method": "HSE06", "program": "our DFT code", "values": {"volume": 18.04, "a": 7.565}, "vCPU_hours": 0.57, "longest_run": "Our DFT code, HSE06 relaxation (6 atoms, 5×5×5 k-mesh, 4 steps): 98 s on 16 vCPUs (Intel Xeon)"}, {"method": "HSE06", "program": "VASP 6.6.1", "values": {"volume": 18.06, "a": 7.568}}, {"method": "HSE06+D3", "program": "our DFT code", "values": {"volume": 17.18, "a": 7.443}, "vCPU_hours": 0.26, "longest_run": "Our DFT code, HSE06+D3 relaxation (6 atoms, 5×5×5 k-mesh, 4 steps): 22 s on 16 vCPUs (AMD EPYC)"}, {"method": "HSEsol", "program": "our DFT code", "values": {"volume": 17.72, "a": 7.521}, "vCPU_hours": 0.25, "longest_run": "Our DFT code, HSEsol relaxation (6 atoms, 5×5×5 k-mesh, 4 steps): 27 s on 16 vCPUs (AMD EPYC)"}, {"method": "PBE0", "program": "our DFT code", "values": {"volume": 17.98, "a": 7.556}, "vCPU_hours": 0.18, "longest_run": "Our DFT code, r²SCAN single point (12 atoms, 256 k-points, spin-polarised, light settings): 12 s on 4 vCPUs (AMD EPYC)"}, {"method": "r²SCAN0", "program": "our DFT code", "values": {"volume": 17.89, "a": 7.544}, "vCPU_hours": 0.31, "longest_run": "Our DFT code, r²SCAN0 relaxation (6 atoms, 5×5×5 k-mesh, 4 steps): 40 s on 16 vCPUs (AMD EPYC)"}, {"method": "r²SCANh", "program": "our DFT code", "values": {"volume": 17.91, "a": 7.547}, "vCPU_hours": 0.25, "longest_run": "Our DFT code, r²SCANh relaxation (6 atoms, 5×5×5 k-mesh, 3 steps): 27 s on 16 vCPUs (AMD EPYC)"}]}, "without_a_value": [{"methods": ["r²SCAN-L in VASP"], "why": "Our set-up doesn't run it."}, {"methods": ["OFR2 in VASP"], "why": "Our set-up doesn't run it."}]}